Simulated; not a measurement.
{"formula": "NaCuSnO3", "space_group": "Pnma", "property": "relaxed structure and formation energy", "method": {"name": "r²SCAN", "program": "dft", "known_error": "On oxides and halides in our tests, it missed measured formation enthalpies by 0.07 eV per atom and volumes by 1% on average. Its competing phases and elements may have used any of our builds. Put on one zero, their energies agreed within 0.13 meV per atom in nine of ten, but about one magnetic run in fifty ended in another state."}, "notes": ["A learned potential took the relaxation's first steps, and DFT finished it. No distortion of lower symmetry was looked for, except any that an order of spins or orbitals brings, so the crystal may be unstable against one.", "The values with spin–orbit coupling rest on a further run, with no atom moved. All the others leave it out.", "The hull is built from a list of measured and predicted phases of these elements, in the same method. Most of those were relaxed by a learned potential and then loosely by DFT, which in a few left the potential's cell as it was.", "In our tests the cohesive energies of 22 transition metals missed by 0.4 eV per atom on average, and a compound carries its elements' errors in proportion.", "A label such as O1 counts that element's sites, in the structure's order.", "The formation energy is relative to bcc Na, fcc Cu, grey Sn and O₂ molecules.", "Our list of phases has no other structure of this formula, so none was compared.", "r²SCAN binds monovalent Cu in oxides too weakly against divalent Cu and the metal, by about 0.1 eV for each Cu atom in our test against measurement. So it makes Cu₂O unstable against CuO and Cu, though the real one is stable.", "r²SCAN puts Cu's and Ag's filled d levels too high, so such a compound's gap is typically 0.8 to 1.5 eV too narrow, and can close."], "structure": {"cell": {"a": 12.164, "b": 3.189, "c": 8.438}, "sites": [["Na", "4c", 0.2259, 0.25, 0.1289], ["Cu", "4c", 0.0895, 0.25, 0.4744], ["Sn", "4c", 0.0289, 0.25, 0.8339], ["O", "4c", 0.0603, 0.25, 0.2602], ["O", "4c", 0.1473, 0.25, 0.6741], ["O", "4c", 0.4086, 0.25, 0.4776]], "relaxed_in": "r²SCAN", "before_relaxation": {"source": "a calculated one from the Open Quantum Materials Database", "space_group": "Pnma", "cell": {"a": 11.901, "b": 3.194, "c": 8.462}, "sites": [["Na", "4c", 0.2245, 0.25, 0.1188], ["Cu", "4c", 0.091, 0.25, 0.4753], ["Sn", "4c", 0.0293, 0.25, 0.8326], ["O", "4c", 0.0631, 0.25, 0.2615], ["O", "4c", 0.1515, 0.25, 0.674], ["O", "4c", 0.4049, 0.25, 0.4779]]}}, "values": {"formation_energy_eV_per_atom": -1.491, "energy_above_hull_meV_per_atom": 67, "cohesive_energy_eV_per_atom": 4.28, "band_gap_eV": 0.85, "gap_is_direct": false, "least_direct_gap_eV": 1.27, "density_g_per_cm3": 5.14, "volume_Å3_per_atom": 13.64, "magnetic_order": "none", "formation_energy_with_spin_orbit_eV_per_atom": -1.487, "band_gap_with_spin_orbit_eV": 0.85, "least_direct_gap_with_spin_orbit_eV": 1.26, "dimensions_of_bonding": 3, "is_polar": false, "nearest_neighbours_Å": {"Cu–O": 1.83, "Sn–O": 1.97, "Na–O": 2.25}, "neighbours": {"Na": "5 O (2 at 2.25, 1 at 2.30 and 2 at 2.62 Å)", "Cu": "2 O at 1.83 and 1.84 Å (168° apart) and 2 Cu at 2.73 Å", "Sn": "6 O at 1.97 to 2.16 Å [SnO₆ octahedron, angles 80 to 100°]", "O1": "1 Cu at 1.84 Å, 2 Sn at 2.09 Å and 1 Na at 2.30 Å", "O2": "1 Cu at 1.83 Å, 1 Sn at 1.97 Å (Cu–O–Sn 110°) and 2 Na at 2.25 Å", "O3": "3 Sn (2 at 2.14 and 1 at 2.16 Å) and 2 Na at 2.62 Å"}, "shortest_distances_of_other_pairs_Å": {"Na–Cu": 3.05, "Cu–Sn": 3.12, "Na–Na": 3.19, "Sn–Sn": 3.19, "Na–Sn": 3.45}, "lowest_mixture_of_other_formulas": [{"formula": "Na2SnO3", "space_group": "C2/m", "share_of_atoms": 0.5, "formation_energy_eV_per_atom": -1.925, "structure_is_from": "the Materials Project"}, {"formula": "SnO2", "space_group": "P4_2/mnm", "share_of_atoms": 0.25, "formation_energy_eV_per_atom": -1.869, "structure_is_from": "the Materials Project"}, {"formula": "CuO", "space_group": "C2/c", "share_of_atoms": 0.167, "formation_energy_eV_per_atom": -0.771, "structure_is_from": "the Materials Project"}, {"formula": "Cu", "share_of_atoms": 0.083}], "energy_above_that_mixture_meV_per_atom": 67}, "notes_on_the_results": {"notes": ["Through its 5 O, Na shares edges with 2 Na and 3 Sn, and corners with 4 Sn. Through its 6 O, Sn shares edges with 3 Na and 4 Sn, and corners with 4 Na. That count leaves out Cu.", "No lower state came from starting with parallel or opposed spins.", "The band gap is indirect, from a point near k = (0, 0.39, 0) to Γ. The least direct gap lies at Γ. Here k is in the reciprocal axes of the conventional cell."]}, "run_times": {"relaxation_and_ground_state": ["The learned potential PET-MAD, first guess at the structure, which DFT may not use (24 atoms): 17 s on 4 vCPUs (AMD EPYC).", "r²SCAN single point, 4 runs (24 atoms): from 13 s (32 k-points, light settings) to 50 s (36 k-points, spin-polarised) on 4 vCPUs (Intel Xeon), summing to 1.9 min.", "r²SCAN single point, 2 runs (24 atoms): 15 s (160 k-points) and 18 s (144 k-points) on 16 vCPUs (Intel Xeon).", "r²SCAN relaxation (24 atoms, 60 k-points, 5 steps): 17 s on 16 vCPUs (Intel Xeon).", "r²SCAN single point with band energies (24 atoms, 72 k-points, bands at 109 k-points): 22 s on 16 vCPUs (Intel Xeon).", "r²SCAN single point with band energies (24 atoms, 72 k-points, bands at 11 k-points): 35 s on 4 vCPUs (Intel Xeon).", "r²SCAN+SOC single point with band energies (24 atoms, 32 k-points, bands at 15 k-points): 40 s on 16 vCPUs (Intel Xeon).", "Together these used 41 vCPU-minutes."]}}